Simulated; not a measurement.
{"material": "amorphous SiO₂/largely crystalline HfO₂ with an oxide layer of 75% B and 25% Ce", "family": "dipole layers between amorphous silica and largely crystalline hafnia", "design": {"dopant": "B", "codopant": "Ce", "share": 25}, "added_cations_1e14_per_cm2": {"B": 5.44, "Ce": 1.81}, "method": "Learned potentials made this structure. NEP89 quenched the two films, and PET-MAD relaxed them, and then, with every mass set to 25 u, melted the middle of the stack at 5000 K, held it at 3200 K for 4.5 ps, cooled it to 1400 K in 9 ps and then to 100 K, and relaxed it. r²SCAN at 500 eV (PAW, Γ point, dipole correction) then relaxed it for up to 12 steps, towards 0.12 eV/Å. Atoms tagged 0 stayed where the potentials put them, and those tagged 2 moved as one body. The undoped stacks' and crystalline oxides' values were calculated beforehand in the DFT code, with the same PAW files. A threshold shift is the vacuum step of a blank, which is the same stack with a layer of HfO₂, less this stack's.", "check_against_measurements": "This method missed its check: for six elements, differences between mean shifts were 0.32 V off, where 0.25 was allowed and predicting no change gives 0.44. That supports a large change's direction, and not its size. The other quantities are unchecked. No measured shift was compared for B. No measured shift was compared for Ce.", "limits": "There is no silicon channel, gate metal or fixed charge, and the layer was put at the interface by hand. The potentials have no explicit long-range electrostatics. PET-MAD's energies favour large dipoles more than r²SCAN's do, so it probably exaggerates differences between layers. The slab's free faces can set its gap. The melt's height is fixed by an assumed volume for each oxide, which the added thickness mostly repeats.", "note": "This is one small glass. Its step scatters from glass to glass by 0.6 to 1.2 V, depending on the layer, so only the mean of many is a prediction. A state's shares are as the DFT code divides it among the atoms, and another division would give other shares.", "zero_of_the_shifts": "The blank only adds HfO₂ to HfO₂, which should shift nothing, yet its vacuum step lies 0.26 ± 0.05 V from that of the stack with no layer, for an unknown cause. So the zero of these shifts is unsure by about that much, and those from the blank were mostly more negative than the measured ones.", "threshold_shift_of_all_cells_V": {"mean": -0.508, "standard_error": 0.073, "cells": 122, "mean_from_the_stack_with_no_layer": -0.241}, "r2SCAN": {"vacuum_step_hafnia_less_silica_eV": -1.341, "slab_gap_eV": 0.553, "highest_filled_state_shares": {"O": 0.76, "Si": 0.02, "Hf": 0.0, "B": 0.0, "Ce": 0.22}, "lowest_empty_state_shares": {"O": 0.04, "Si": 0.0, "Hf": 0.0, "B": 0.0, "Ce": 0.96}, "threshold_shift_V": 0.196, "largest_force_left_eV_per_angstrom": 0.177, "dopants": {"B": {"effective_coordination_number": 2.98, "oxygen_bond_angstrom": 1.372, "share_of_its_oxygens_on_Si": 0.31, "share_of_its_oxygens_on_Hf": 0.5}, "Ce": {"effective_coordination_number": 3.2, "oxygen_bond_angstrom": 2.091, "share_of_its_oxygens_on_Si": 0.44, "share_of_its_oxygens_on_Hf": 0.44}}, "Si_O_Si_bridges": 43, "oxygens_on_one_Si": 10, "O_O_bonds": 0}, "structure_from_the_learned_potentials": {"cell_angstrom": [10.5, 10.5, 29.0], "elements": "O O O O O O O O O Si O O Si Si O Si Si Si O O O O O O O Si O O O O O Si O O O O O O O O O O Si Si Si O Si O O O Si O O O Si Si O O Si Si Si O Si O Si Si O O Si O Si Si O Hf O O Hf Hf Hf O O Hf Hf O O O O Hf O O O O Hf Hf Hf Hf Hf O O O O Hf Hf O O O Hf O Hf O O O Hf Hf O O Hf O O Hf O Hf O O O Hf Hf O O O O O O Hf O O O O O O O O O O O O O B B O O O O O Ce Ce O O B B O O B O B", "tags": "011011101101010001010010001001110010000111001101111111010001000001001111211122121221111211221111112221122222122211212222221212211111221222121111111111111111111111111", "positions_angstrom": [[2.528, 2.356, 7.871], [2.723, 8.103, 11.056], [9.582, 9.889, 10.992], [9.384, 2.866, 5.598], [2.862, 2.171, 12.032], [8.352, 4.134, 12.294], [0.343, 8.468, 13.098], [5.701, 1.542, 8.256], [4.923, 1.949, 10.788], [1.736, 7.248, 10.041], [9.777, 0.232, 5.868], [1.903, 5.769, 10.615], [1.121, 2.605, 8.645], [10.196, 9.844, 12.51], [4.651, 5.591, 5.328], [5.046, 5.304, 8.483], [5.757, 1.38, 6.643], [9.548, 8.865, 9.739], [10.267, 6.33, 7.684], [8.886, 10.046, 13.453], [6.161, 8.542, 7.986], [0.676, 4.146, 8.488], [1.091, 1.671, 15.362], [8.3, 8.687, 6.316], [2.06, 7.514, 8.469], [2.782, 2.344, 6.252], [2.226, 0.113, 10.39], [6.246, 7.569, 5.543], [6.214, 5.723, 7.451], [8.323, 7.819, 9.81], [0.278, 7.901, 10.105], [7.958, 4.417, 10.779], [2.756, 3.814, 5.564], [6.211, 10.37, 6.169], [6.354, 9.62, 13.421], [10.495, 1.789, 7.803], [9.468, 9.701, 8.322], [2.093, 6.323, 6.159], [4.251, 1.66, 6.03], [4.205, 9.377, 9.369], [0.987, 2.276, 10.228], [6.044, 8.261, 10.698], [6.706, 8.83, 6.489], [8.045, 3.649, 6.184], [3.374, 9.553, 10.732], [6.977, 6.225, 16.017], [3.29, 5.213, 6.147], [6.991, 5.75, 10.791], [0.779, 0.583, 12.492], [4.696, 6.68, 9.265], [4.857, 10.113, 13.441], [5.207, 4.027, 9.401], [7.9, 7.719, 12.454], [1.847, 6.433, 13.847], [1.117, 7.121, 7.198], [7.762, 8.878, 13.582], [1.428, 1.684, 5.603], [7.371, 4.934, 5.356], [9.78, 4.975, 8.45], [1.661, 1.304, 11.32], [6.162, 5.963, 5.845], [6.855, 2.518, 6.208], [9.676, 9.382, 6.752], [8.59, 4.231, 7.624], [10.389, 1.69, 6.172], [5.291, 8.193, 9.272], [3.717, 4.89, 7.677], [0.492, 8.458, 6.506], [7.328, 7.329, 10.992], [9.24, 4.982, 9.958], [5.845, 2.556, 9.577], [0.471, 7.212, 14.189], [3.521, 9.079, 23.672], [5.354, 3.09, 14.634], [7.257, 3.383, 14.814], [3.436, 2.637, 19.139], [1.772, 2.678, 23.241], [1.773, 7.927, 23.239], [3.801, 3.964, 17.653], [7.024, 6.638, 23.608], [10.355, 3.669, 15.952], [3.522, 5.263, 22.141], [5.273, 7.926, 23.24], [8.449, 0.666, 17.958], [3.869, 9.146, 14.324], [4.99, 7.333, 15.425], [6.844, 5.574, 19.992], [0.026, 0.013, 22.141], [0.198, 5.348, 19.841], [7.05, 2.72, 19.874], [0.02, 3.828, 23.665], [5.271, 9.393, 21.852], [8.994, 1.78, 19.443], [1.836, 6.415, 19.482], [5.118, 6.66, 19.616], [7.057, 9.766, 18.208], [8.963, 4.307, 14.13], [5.559, 8.379, 18.719], [0.023, 6.639, 23.608], [3.524, 1.388, 23.614], [1.773, 4.142, 21.85], [5.317, 1.608, 19.495], [3.721, 9.345, 18.495], [8.775, 9.397, 21.848], [1.775, 1.416, 21.66], [8.776, 6.668, 21.654], [8.772, 2.676, 23.234], [0.023, 9.08, 23.666], [0.032, 4.474, 17.874], [7.02, 3.827, 23.661], [5.269, 1.414, 21.654], [7.024, 1.387, 23.605], [6.927, 4.242, 18.542], [1.754, 1.339, 19.529], [5.272, 6.665, 21.656], [2.06, 4.979, 17.85], [5.271, 2.677, 23.235], [8.772, 4.145, 21.846], [8.778, 1.417, 21.652], [0.022, 5.262, 22.139], [1.775, 6.664, 21.656], [7.023, 0.011, 22.139], [0.012, 0.391, 20.019], [3.523, 3.83, 23.667], [7.793, 8.098, 17.35], [7.022, 5.262, 22.139], [3.523, 0.012, 22.145], [8.73, 3.631, 18.179], [1.278, 7.726, 18.009], [3.62, 0.223, 20.033], [3.324, 7.862, 19.713], [5.614, 2.916, 17.855], [1.775, 9.391, 21.848], [8.774, 7.929, 23.236], [3.73, 2.747, 16.006], [3.522, 6.637, 23.611], [0.023, 1.388, 23.611], [5.27, 4.144, 21.845], [3.539, 5.364, 20.02], [7.023, 9.078, 23.665], [3.534, 8.846, 16.547], [5.288, 0.254, 17.885], [10.147, 6.261, 17.109], [6.899, 0.106, 20.011], [0.402, 2.648, 18.913], [10.413, 3.006, 13.759], [4.194, 10.118, 11.993], [4.194, 2.479, 11.832], [7.57, 7.52, 16.164], [7.843, 8.226, 15.035], [9.737, 6.146, 14.129], [4.772, 6.501, 12.628], [5.186, 5.441, 17.982], [2.274, 0.296, 17.842], [2.82, 0.677, 15.766], [3.208, 5.626, 12.397], [4.768, 1.042, 14.233], [7.332, 3.029, 10.102], [4.127, 8.357, 15.441], [5.638, 6.138, 15.624], [4.994, 4.962, 15.372], [4.723, 3.395, 12.729], [0.501, 7.323, 16.945], [0.625, 7.905, 15.687], [0.329, 2.757, 15.027]]}, "structure_after_r2SCAN": {"cell_angstrom": [10.5, 10.5, 29.0], "elements": "O O O O O O O O O Si O O Si Si O Si Si Si O O O O O O O Si O O O O O Si O O O O O O O O O O Si Si Si O Si O O O Si O O O Si Si O O Si Si Si O Si O Si Si O O Si O Si Si O Hf O O Hf Hf Hf O O Hf Hf O O O O Hf O O O O Hf Hf Hf Hf Hf O O O O Hf Hf O O O Hf O Hf O O O Hf Hf O O Hf O O Hf O Hf O O O Hf Hf O O O O O O Hf O O O O O O O O O O O O O B B O O O O O Ce Ce O O B B O O B O B", "tags": "011011101101010001010010001001110010000111001101111111010001000001001111211122121221111211221111112221122222122211212222221212211111221222121111111111111111111111111", "positions_angstrom": [[2.528, 2.356, 7.871], [2.717, 8.133, 11.046], [9.604, 9.874, 10.972], [9.384, 2.866, 5.598], [2.847, 2.136, 11.998], [8.257, 4.136, 12.294], [0.276, 8.443, 13.117], [5.701, 1.542, 8.256], [4.893, 1.949, 10.746], [1.749, 7.224, 10.046], [9.777, 0.232, 5.868], [2.005, 5.779, 10.649], [1.121, 2.605, 8.645], [10.194, 9.833, 12.495], [4.651, 5.591, 5.328], [5.046, 5.304, 8.483], [5.757, 1.38, 6.643], [9.561, 8.841, 9.73], [10.267, 6.33, 7.684], [8.88, 10.128, 13.402], [6.161, 8.542, 7.986], [0.676, 4.146, 8.488], [1.074, 1.651, 15.328], [8.3, 8.687, 6.316], [2.06, 7.514, 8.469], [2.782, 2.344, 6.252], [2.211, 0.116, 10.333], [6.246, 7.569, 5.543], [6.214, 5.723, 7.451], [8.331, 7.806, 9.814], [0.28, 7.86, 10.098], [7.927, 4.438, 10.764], [2.756, 3.814, 5.564], [6.211, 10.37, 6.169], [6.344, 9.719, 13.482], [10.495, 1.789, 7.803], [9.468, 9.701, 8.322], [2.093, 6.323, 6.159], [4.251, 1.66, 6.03], [4.178, 9.362, 9.31], [0.957, 2.264, 10.22], [6.065, 8.329, 10.659], [6.706, 8.83, 6.489], [8.045, 3.649, 6.184], [3.366, 9.57, 10.675], [6.912, 6.225, 15.487], [3.29, 5.213, 6.147], [6.97, 5.783, 10.801], [0.816, 0.531, 12.478], [4.709, 6.676, 9.287], [4.842, 10.187, 13.371], [5.206, 4.033, 9.4], [7.874, 7.794, 12.455], [1.92, 6.512, 13.834], [1.117, 7.121, 7.198], [7.759, 8.968, 13.569], [1.428, 1.684, 5.603], [7.371, 4.934, 5.356], [9.78, 4.975, 8.45], [1.648, 1.286, 11.291], [6.162, 5.963, 5.845], [6.855, 2.518, 6.208], [9.676, 9.382, 6.752], [8.59, 4.231, 7.624], [10.389, 1.69, 6.172], [5.287, 8.199, 9.259], [3.717, 4.89, 7.677], [0.492, 8.458, 6.506], [7.315, 7.366, 10.997], [9.226, 4.984, 9.959], [5.841, 2.559, 9.566], [0.471, 7.141, 14.144], [3.222, 8.695, 23.556], [5.187, 3.191, 14.529], [7.071, 3.407, 14.846], [3.1, 2.294, 19.152], [1.472, 2.294, 23.126], [1.473, 7.543, 23.123], [3.508, 3.742, 17.795], [6.724, 6.254, 23.492], [10.156, 3.519, 15.918], [3.222, 4.879, 22.025], [4.973, 7.542, 23.124], [8.048, 0.378, 17.849], [3.814, 9.28, 14.27], [4.95, 7.471, 15.398], [6.566, 5.238, 19.902], [-0.274, -0.37, 22.025], [-0.083, 5.046, 19.794], [6.777, 2.307, 19.815], [-0.28, 3.445, 23.549], [4.971, 9.01, 21.736], [8.703, 1.432, 19.326], [1.571, 6.106, 19.409], [4.868, 6.361, 19.488], [6.653, 9.452, 18.016], [8.83, 4.256, 14.129], [5.129, 8.054, 18.485], [-0.277, 6.255, 23.492], [3.224, 1.005, 23.498], [1.473, 3.758, 21.734], [4.974, 1.192, 19.409], [3.226, 8.917, 18.346], [8.475, 9.013, 21.732], [1.475, 1.032, 21.544], [8.476, 6.284, 21.538], [8.472, 2.292, 23.119], [-0.276, 8.697, 23.55], [-0.281, 4.247, 17.845], [6.72, 3.443, 23.545], [4.969, 1.03, 21.538], [6.724, 1.003, 23.489], [6.635, 3.838, 18.531], [1.433, 1.028, 19.422], [4.972, 6.281, 21.54], [1.746, 4.692, 17.808], [4.971, 2.293, 23.119], [8.472, 3.762, 21.731], [8.478, 1.034, 21.536], [-0.278, 4.878, 22.024], [1.475, 6.28, 21.54], [6.723, -0.373, 22.023], [-0.296, 0.047, 19.884], [3.223, 3.446, 23.552], [7.494, 7.782, 17.257], [6.722, 4.879, 22.024], [3.223, -0.372, 22.029], [8.438, 3.341, 18.088], [1.283, 7.613, 17.972], [3.274, -0.186, 19.894], [3.078, 7.484, 19.721], [5.246, 2.57, 17.903], [1.476, 9.007, 21.732], [8.474, 7.545, 23.12], [3.607, 2.811, 15.945], [3.222, 6.254, 23.496], [-0.277, 1.004, 23.496], [4.97, 3.76, 21.729], [3.297, 4.99, 19.834], [6.723, 8.695, 23.549], [3.162, 8.709, 16.333], [4.865, -0.049, 17.691], [10.092, 6.15, 17.205], [6.499, -0.337, 19.859], [0.096, 2.362, 18.827], [10.173, 2.815, 13.742], [4.236, 10.13, 11.904], [4.146, 2.512, 11.754], [7.471, 7.447, 15.954], [7.928, 8.361, 15.045], [9.788, 6.019, 14.076], [4.917, 6.934, 12.651], [4.986, 5.128, 17.836], [1.964, 0.086, 17.686], [2.829, 0.669, 15.787], [3.442, 5.887, 12.393], [4.673, 1.127, 14.135], [7.322, 3.043, 10.089], [3.962, 8.373, 15.31], [5.551, 6.243, 15.196], [4.84, 5.156, 14.812], [4.661, 3.484, 12.593], [0.431, 7.195, 16.918], [0.508, 7.768, 15.682], [0.164, 2.625, 14.983]]}, "run_times": ["melt and quench of 2 cells with the learned potential PET-MAD, 64 runs (165 atoms): 2,127 to 4,550 s each on 4 vCPUs (AMD EPYC, Intel Xeon).", "r²SCAN relaxation, 126 runs (165 atoms): 375 to 9,217 s each on 16 vCPUs (AMD EPYC, Intel Xeon).", "HSE06 single point, 3 runs (165 atoms): 893 to 955 s each on 16 vCPUs (Intel Xeon).", "r²SCAN relaxation, with no result as it passed its time limit: 21,604 s on 16 vCPUs (Intel Xeon)."]}